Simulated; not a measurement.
{"formula": "ZnSiAs2", "space_group": "R3m", "property": "Bader charges", "method": {"name": "r²SCAN, with Bader's analysis of the density", "program": "our DFT code", "known_error": "In our tests on over 100 crystals, our DFT code's and VASP's mean charges of an element differed by 0.01 e in the median, and by about 0.3 e at most, in perchlorates, where our DFT code's match a calculation with all the electrons."}, "notes": ["Sites are numbered by element in the order of the structure's list, and are given only where an element's atoms differ by 0.05 e or more.", "A Bader charge is not an oxidation state: in a salt it's usually smaller, and in an alloy it also counts how the atoms share the space.", "Our own script averages the atoms' charges, and gives any maximum of the density on a bond between two like atoms of a non-metal or metalloid to those atoms.", "Electrons between the atoms, as in an electride, count as an atom's unless the density has a maximum there."], "caution": "The crystal's structure or ground state is in some doubt; see the notes after the results.", "structure": {"cell": {"a": 3.956, "c": 19.28}, "sites": [["Zn", "3a", 0, 0, 0], ["Si", "3a", 0, 0, 0.4842], ["As", "3a", 0, 0, 0.3658], ["As", "3a", 0, 0, 0.8685]], "relaxed_in": "r²SCAN", "starting_structure": "a calculated one from the Materials Project"}, "values": {"mean_charges_e": {"Zn": 0.56, "Si": 1.01, "As": -0.79}, "charges_of_unlike_sites_e": {"As1": -0.86, "As2": -0.71}, "mean_basin_volumes_Å3": {"Zn": 15.2, "Si": 16.0, "As": 27.9}}, "ground_state": {"method": "r²SCAN", "program": "our DFT code", "energy_above_hull_meV_per_atom": 110, "magnetic_order": "none"}, "notes_on_the_results": {"notes": ["The remaining notes are on the crystal's structure and ground state.", "The crystal lies 110 meV per atom above another structure of this formula, one from the Materials Project in space group I-42d."]}, "run_times": {"this_property": ["Our DFT code, r²SCAN single point with Bader charges (4 atoms, 2,916 k-points): 32 s on 4 vCPUs (AMD EPYC)."]}}